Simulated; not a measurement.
{"formula": "Y2Rh2Sn", "space_group": "C2/c", "property": "orbital make-up of the electronic states", "method": {"name": "r²SCAN, with Löwdin's projections of the states", "program": "our DFT code", "known_error": "In our tests on 61 crystals, our DFT code and VASP agreed within 0.05 eV on a centre and 1 point on a share nine times in ten, but another choice of orbitals often changes a share by 10 to 60% of itself, and typically moves a centre by 0.1 eV, or by 0.3 for an early metal's d and 0.7 for a metal's p."}, "notes": ["Our DFT code projects the states on free atoms' orbitals, made orthogonal by Löwdin's method, and our own script averages over energy, so counts and shares are approximate.", "A shell's centre is the mean energy of the middle 80% of its filled states, over all its element's atoms, and its marks are the means around their 10% and 90% points. Its count includes its share of the bonds, so a formally empty shell has one too.", "Energies are from the Fermi level, and states are counted down to −12 eV, or −17 for Y 4d, Sn 5s and Sn 5p. A shell may have gaps between its marks, so its centre is a mean and needn't be a level. Weight in a distant band can pull a mark far out, and the centre too.", "Densities of states are of both spins, and are converged to about 5%, except beside narrow peaks and in dips. Those at the Fermi level are averaged over about 0.1 eV, so beside a steep edge they take in its tail.", "The rest of the states lies in shells that aren't named, such as most elements' outer s, or in no orbital, as between the atoms. Most metals' empty p shells aren't projected on, so their neighbours' counts and shares take in part of that weight.", "The d shell of Y is wide enough to take in part of the neighbours' states, so its weight in the filled states and at the Fermi level can be too high.", "These states are calculated without spin–orbit coupling, which would split Sn 5p."], "structure": {"cell": {"a": 10.088, "b": 5.47, "c": 7.995, "beta": 105.08}, "sites": [["Y", "8f", 0.1479, 0.1592, 0.1489], ["Rh", "8f", 0.1366, 0.3598, 0.502], ["Sn", "4e", 0, 0.6628, 0.25]], "relaxed_in": "r²SCAN", "starting_structure": "a calculated one from the Alexandria database"}, "values": {"filled_shells": {"Y 4d": {"electrons_per_atom": 1.9, "centre_eV": -2.37, "lower_mark_eV": -5.2, "upper_mark_eV": -0.4}, "Rh 4d": {"electrons_per_atom": 8.4, "centre_eV": -2.47, "lower_mark_eV": -3.9, "upper_mark_eV": -1.1}, "Sn 5s": {"electrons_per_atom": 1.3, "centre_eV": -8.18, "lower_mark_eV": -8.8, "upper_mark_eV": -4.0}, "Sn 5p": {"electrons_per_atom": 2.9, "centre_eV": -3.15, "lower_mark_eV": -4.7, "upper_mark_eV": -0.7}}, "states_at_the_fermi_level_per_eV_per_atom": 0.7, "mean_states_per_eV_per_atom_in_ranges_from_the_fermi_level": {"−1.5 to 0 eV": 0.72, "−0.3 to 0 eV": 0.59, "0 to 0.3 eV": 0.68, "0 to 1.5 eV": 0.72}, "shares_at_the_fermi_level_percent": {"Y 4d": 41, "Rh 4d": 30, "Sn 5p": 15, "Sn 5s": 1, "the rest": 13}, "states_at_the_fermi_level_per_eV_per_atom_of_its_element": {"Y 4d": 0.73, "Rh 4d": 0.52, "Sn 5s": 0.037, "Sn 5p": 0.53}}, "ground_state": {"method": "r²SCAN", "program": "our DFT code", "energy_above_hull_meV_per_atom": 11, "magnetic_order": "none"}, "notes_on_the_results": {"notes": ["Within 1.5 eV of the Fermi level the density of states, per eV and atom and averaged over about 0.1 eV, is highest (1.27) at −1.25 eV. Within 1.5 eV of the Fermi level it is lowest (0.44) at −0.30 eV."]}, "run_times": {"this_property": ["Our DFT code, r²SCAN single point with density of states (10 atoms, 320 k-points, 1,764-point k-mesh for the density of states): 51 s on 16 vCPUs (AMD EPYC)."]}}